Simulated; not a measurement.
{"formula": "Sr2NiBr6", "space_group": "P2_1/c", "property": "band gap", "method": {"name": "HSE06, without phonons or spin–orbit coupling", "program": "dft", "known_error": "In our tests on 44 magnetic insulators of 3d metals, HSE06 missed the measured gap, mostly an edge of absorption, by 0.7 eV on average, and was usually too wide."}, "notes": ["Excitations within a partly filled d shell can absorb light far below this gap.", "Coordinates of k are in the reciprocal axes of the conventional cell.", "The remaining notes are on the crystal's structure and ground state.", "r²SCAN+U+rVV10 can choose the wrong magnetic order, or give one to a crystal that really has none."], "structure": {"cell": {"a": 6.784, "b": 7.745, "c": 11.775, "beta": 124.3}, "sites": [["Sr", "4e", 0.2848, 0.1075, 0.7459], ["Ni", "2a", 0, 0, 0], ["Br", "4e", 0.1411, 0.0211, 0.2492], ["Br", "4e", 0.2156, 0.7007, 0.0519], ["Br", "4e", 0.3695, 0.169, 0.0525]], "relaxed_in": "r²SCAN+U+rVV10 (U = 2.4 eV on Ni)", "starting_structure": "a calculated one from the Alexandria database"}, "values": {"band_gap_eV": 3.71, "gap_type": "indirect, but nearly direct", "valence_top_at": "zone-boundary point k = (0.5, 0.5, −0.5)", "conduction_bottom_at": "zone-boundary point k = (0.5, 0.5, 0)", "least_direct_gap_eV": 3.72, "least_direct_gap_at": "zone-boundary point k = (0.5, 0.5, −0.5)", "sizes_of_the_largest_moments_within_atomic_spheres_μB": {"Ni": 1.65}}, "ground_state": {"method": "r²SCAN+U+rVV10", "program": "dft", "energy_above_hull_meV_per_atom": 5, "band_gap_eV": 2.79, "magnetic_order": "antiferromagnetic"}, "run_times": {"this_property": ["HSE06 single point with band energies (18 atoms, 18 k-points, bands at 7 k-points, spin-polarised): 98 s on 16 vCPUs (Intel Xeon)."]}}